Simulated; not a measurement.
{"formula": "NiPdAl2", "space_group": "P4/mmm", "property": "electric field gradients and quadrupole couplings", "method": {"name": "r²SCAN", "program": "our DFT code", "known_error": "In our tests on 74 crystals, 83 quadrupole couplings of various elements lay typically 10% from the measured ones, and within 25% four times in five, though small ones can be far off."}, "notes": ["The gradients are for atoms at rest. Vzz is the tensor's principal value of largest size. A coupling is the size of eQVzz/h, for the isotope's tabulated quadrupole moment Q (Stone, IAEA, INDC(NDS)-0833, 2021).", "The gradient at Pd is what is left of large parts that cancel. In our repeats of gradients over 0.3 × 10²¹ V/m² that passed our other checks, our DFT code's and VASP's sizes differed by over a quarter at 3 of 36 sites of Pd and 12 of 55 of Pt.", "The gradient at Ni is less sure than the known error says. In our repeats of gradients over 0.3 × 10²¹ V/m² that passed our other checks, our DFT code's and VASP's sizes differed by over a quarter at 17 of 48 sites of Ni and 12 of 44 of Ir, against 4% of all others."], "caution": "Some of these results are doubtful; see the notes after them.", "structure": {"cell": {"a": 2.937, "c": 6.021}, "sites": [["Ni", "1a", 0, 0, 0], ["Pd", "1b", 0, 0, 0.5], ["Al", "2h", 0.5, 0.5, 0.2301]], "relaxed_in": "r²SCAN", "starting_structure": "a calculated one from the Alexandria database"}, "values": {"sites": {"Ni": {"Vzz_1e21_V_per_m2": 0.24, "asymmetry": 0.0, "isotope": "61Ni", "quadrupole_coupling_size_MHz": 0.954, "highest_NQR_line_MHz": 0.477}, "Pd": {"Vzz_1e21_V_per_m2": 0.72, "asymmetry": 0.0, "isotope": "105Pd", "quadrupole_coupling_size_MHz": 11.5, "highest_NQR_line_MHz": 3.46}, "Al": {"Vzz_1e21_V_per_m2": -0.02}}}, "ground_state": {"method": "r²SCAN", "program": "our DFT code", "energy_above_hull_meV_per_atom": 27, "magnetic_order": "none"}, "notes_on_the_results": {"notes": ["By Löwdin's projections, Al's p orbital along the axis of Vzz holds 0.79 electrons, and the two across it 0.79 each on average. These counts move charge from anions to cations, so they compare only between sites with like neighbours, and to about 0.03 electron. In our tests an imbalance of under 0.2 electron followed the gradient poorly.", "At Ni and Pd, a coarser mesh of k-points may change the gradient by up to a quarter, or by 0.04 × 10²¹ V/m² where it is small.", "At Al the asymmetry comes out as 0.00, with Vzz along c (towards a neighbouring Al), and 27Al's coupling and highest NQR line as 0.086 and 0.026 MHz. Only Vzz is given as a value, and it shows only that the gradient is near zero, since in a metal so small a one may be mostly the k-mesh's noise."]}, "run_times": {"this_property": ["Our DFT code, r²SCAN single point with electric field gradients (4 atoms, 18,772 k-points): 14 s on 16 vCPUs (AMD EPYC).", "Our DFT code, r²SCAN single point with electric field gradients (4 atoms, 7,744 k-points): 20 s on 4 vCPUs (AMD EPYC).", "Our DFT code, r²SCAN single point (4 atoms, 4,046 k-points): 15 s on 4 vCPUs (AMD EPYC).", "Together these used 6.1 vCPU-minutes."]}}